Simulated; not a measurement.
{"formula": "Ba2Hf7O16", "space_group": "R-3", "property": "infrared spectrum", "method": {"name": "r²SCAN, from the harmonic vibrations at Γ and the Born charges", "program": "dft", "known_error": "In our tests of r²SCAN on 200 measured infrared and Raman lines of 41 crystals, half of the frequencies were within 1.6% and nine in ten within 7%, soft ones worst, but no intensity was compared with a measurement."}, "notes": ["By symmetry, the optical modes are 12Ag + 12Eg, seen in Raman spectra alone; and 12Au + 12Eu, seen in infrared spectra alone.", "Only a few kinds of bond are examined in naming a mode's motion, so it may also stretch others.", "The lines are at their harmonic, transverse frequencies. Stability away from Γ wasn't calculated. Intensities are areas, averaged over directions and for a mole of the formula as it's written. A relative one has the largest as 100, and is null where symmetry forbids the line. Brackets give the direction of the field that is absorbed. Only the main shares of the kinetic energy are given.", "The values leave out spin–orbit coupling.", "The remaining notes are on the crystal's structure and ground state.", "The gap in r²SCAN is typically 20 to 30% too narrow, by our tests."], "caution": "Some of these results are doubtful; see the notes after them.", "values": {"infrared_active_lines": 24, "strongest_line_cm-1": 295, "its_intensity_km_per_mol": 6579, "total_intensity_km_per_mol": 25617, "highest_polar_longitudinal_frequency_cm-1": 709, "lines": [{"frequency_cm-1": 88, "symmetry": "Eu (⊥ c)", "relative_intensity": 0, "raman_active": false, "kinetic_energy": "Ba 55%, Hf 39%"}, {"frequency_cm-1": 90, "symmetry": "Au (∥ c)", "relative_intensity": 1, "raman_active": false, "kinetic_energy": "Hf 80%"}, {"frequency_cm-1": 95, "symmetry": "Eg", "relative_intensity": null, "raman_active": true, "kinetic_energy": "Hf 96%"}, {"frequency_cm-1": 111, "symmetry": "Ag", "relative_intensity": null, "raman_active": true, "kinetic_energy": "Ba 51%, Hf 44%"}, {"frequency_cm-1": 120, "symmetry": "Eu (⊥ c)", "relative_intensity": 0, "raman_active": false, "kinetic_energy": "Hf 93%"}, {"frequency_cm-1": 120, "symmetry": "Eg", "relative_intensity": null, "raman_active": true, "kinetic_energy": "Hf 52%, Ba 44%"}, {"frequency_cm-1": 125, "symmetry": "Ag", "relative_intensity": null, "raman_active": true, "kinetic_energy": "Hf 61%, Ba 37%"}, {"frequency_cm-1": 143, "symmetry": "Au (∥ c)", "relative_intensity": 0, "raman_active": false, "kinetic_energy": "Hf 55%, Ba 41%"}, {"frequency_cm-1": 149, "symmetry": "Eg", "relative_intensity": null, "raman_active": true, "kinetic_energy": "Hf 54%, Ba 41%"}, {"frequency_cm-1": 159, "symmetry": "Eu (⊥ c)", "relative_intensity": 1, "raman_active": false, "kinetic_energy": "Hf 74%"}, {"frequency_cm-1": 178, "symmetry": "Eg", "relative_intensity": null, "raman_active": true, "kinetic_energy": "Hf 74%"}, {"frequency_cm-1": 181, "symmetry": "Ag", "relative_intensity": null, "raman_active": true, "kinetic_energy": "Hf 82%"}, {"frequency_cm-1": 191, "symmetry": "Au (∥ c)", "relative_intensity": 7, "raman_active": false, "kinetic_energy": "Hf 67%, Ba 20%"}, {"frequency_cm-1": 195, "symmetry": "Eu (⊥ c)", "relative_intensity": 14, "raman_active": false, "kinetic_energy": "Hf 68%, O 21%"}, {"frequency_cm-1": 201, "symmetry": "Au (∥ c)", "relative_intensity": 2, "raman_active": false, "kinetic_energy": "Hf 84%"}, {"frequency_cm-1": 212, "symmetry": "Ag", "relative_intensity": null, "raman_active": true, "kinetic_energy": "Hf 85%"}, {"frequency_cm-1": 227, "symmetry": "Ag", "relative_intensity": null, "raman_active": true, "kinetic_energy": "O 98%"}, {"frequency_cm-1": 251, "symmetry": "Au (∥ c)", "relative_intensity": 0, "raman_active": false, "kinetic_energy": "O 92%"}, {"frequency_cm-1": 258, "symmetry": "Eu (⊥ c)", "relative_intensity": 63, "raman_active": false, "kinetic_energy": "O 75%, Hf 25%", "motion": "stretches Hf–O"}, {"frequency_cm-1": 260, "symmetry": "Eg", "relative_intensity": null, "raman_active": true, "kinetic_energy": "O 89%", "motion": "stretches Hf–O"}, {"frequency_cm-1": 295, "symmetry": "Eu (⊥ c)", "relative_intensity": 100, "raman_active": false, "kinetic_energy": "O 86%"}, {"frequency_cm-1": 302, "symmetry": "Au (∥ c)", "relative_intensity": 17, "raman_active": false, "kinetic_energy": "O 90%"}, {"frequency_cm-1": 303, "symmetry": "Eg", "relative_intensity": null, "raman_active": true, "kinetic_energy": "O 96%"}, {"frequency_cm-1": 304, "symmetry": "Ag", "relative_intensity": null, "raman_active": true, "kinetic_energy": "O 91%"}, {"frequency_cm-1": 326, "symmetry": "Au (∥ c)", "relative_intensity": 82, "raman_active": false, "kinetic_energy": "O 86%"}, {"frequency_cm-1": 334, "symmetry": "Eu (⊥ c)", "relative_intensity": 11, "raman_active": false, "kinetic_energy": "O 95%"}, {"frequency_cm-1": 362, "symmetry": "Eu (⊥ c)", "relative_intensity": 21, "raman_active": false, "kinetic_energy": "O 91%", "motion": "stretches Hf–O"}, {"frequency_cm-1": 365, "symmetry": "Eg", "relative_intensity": null, "raman_active": true, "kinetic_energy": "O 97%"}, {"frequency_cm-1": 377, "symmetry": "Ag", "relative_intensity": null, "raman_active": true, "kinetic_energy": "O 93%"}, {"frequency_cm-1": 386, "symmetry": "Eg", "relative_intensity": null, "raman_active": true, "kinetic_energy": "O 94%", "motion": "stretches Hf–O"}, {"frequency_cm-1": 387, "symmetry": "Ag", "relative_intensity": null, "raman_active": true, "kinetic_energy": "O 98%"}, {"frequency_cm-1": 398, "symmetry": "Au (∥ c)", "relative_intensity": 9, "raman_active": false, "kinetic_energy": "O 95%"}, {"frequency_cm-1": 430, "symmetry": "Au (∥ c)", "relative_intensity": 2, "raman_active": false, "kinetic_energy": "O 95%"}, {"frequency_cm-1": 444, "symmetry": "Eu (⊥ c)", "relative_intensity": 7, "raman_active": false, "kinetic_energy": "O 99%", "motion": "stretches Hf–O"}, {"frequency_cm-1": 460, "symmetry": "Au (∥ c)", "relative_intensity": 18, "raman_active": false, "kinetic_energy": "O 99%", "motion": "stretches Hf–O"}, {"frequency_cm-1": 472, "symmetry": "Eg", "relative_intensity": null, "raman_active": true, "kinetic_energy": "O 99%", "motion": "stretches Hf–O"}, {"frequency_cm-1": 482, "symmetry": "Ag", "relative_intensity": null, "raman_active": true, "kinetic_energy": "O 100%", "motion": "stretches Hf–O"}, {"frequency_cm-1": 492, "symmetry": "Ag", "relative_intensity": null, "raman_active": true, "kinetic_energy": "O 93%"}, {"frequency_cm-1": 515, "symmetry": "Au (∥ c)", "relative_intensity": 0, "raman_active": false, "kinetic_energy": "O 100%", "motion": "stretches Hf–O"}, {"frequency_cm-1": 532, "symmetry": "Eu (⊥ c)", "relative_intensity": 8, "raman_active": false, "kinetic_energy": "O 99%", "motion": "stretches Hf–O"}, {"frequency_cm-1": 556, "symmetry": "Eg", "relative_intensity": null, "raman_active": true, "kinetic_energy": "O 99%", "motion": "stretches Hf–O"}, {"frequency_cm-1": 580, "symmetry": "Eu (⊥ c)", "relative_intensity": 16, "raman_active": false, "kinetic_energy": "O 99%", "motion": "stretches Hf–O"}, {"frequency_cm-1": 588, "symmetry": "Eg", "relative_intensity": null, "raman_active": true, "kinetic_energy": "O 99%", "motion": "stretches Hf–O"}, {"frequency_cm-1": 591, "symmetry": "Ag", "relative_intensity": null, "raman_active": true, "kinetic_energy": "O 100%", "motion": "stretches Hf–O"}, {"frequency_cm-1": 633, "symmetry": "Au (∥ c)", "relative_intensity": 7, "raman_active": false, "kinetic_energy": "O 97%", "motion": "stretches Hf–O"}, {"frequency_cm-1": 701, "symmetry": "Eu (⊥ c)", "relative_intensity": 2, "raman_active": false, "kinetic_energy": "O 100%", "motion": "stretches Hf–O"}, {"frequency_cm-1": 723, "symmetry": "Eg", "relative_intensity": null, "raman_active": true, "kinetic_energy": "O 100%", "motion": "stretches Hf–O"}, {"frequency_cm-1": 772, "symmetry": "Ag", "relative_intensity": null, "raman_active": true, "kinetic_energy": "O 98%", "motion": "stretches Hf–O"}]}, "structure": {"cell": {"a": 6.437, "c": 27.028}, "sites": [["Ba", "6c", 0, 0, 0.3339], ["Hf", "3a", 0, 0, 0], ["Hf", "18f", 0.0028, 0.3672, 0.8835], ["O", "6c", 0, 0, 0.2337], ["O", "6c", 0, 0, 0.4328], ["O", "18f", 0.0053, 0.2677, 0.9549], ["O", "18f", 0.0126, 0.285, 0.1373]], "relaxed_in": "r²SCAN", "starting_structure": "a calculated one from the Materials Project"}, "ground_state": {"method": "r²SCAN", "program": "dft", "energy_above_hull_meV_per_atom": 46, "magnetic_order": "none"}, "notes_on_the_results": {"notes": ["The second strongest line, at 326 cm⁻¹, is 82% as strong as the strongest, so a small error could make them change places.", "The Born charges, as means over directions and each element's atoms, are 2.77 for Ba, 5.21 for Hf and −2.62 for O. A line's dipole needn't follow from the mean Born charges, since their principal values run from 4.29 to 6.24 for Hf and from −4.38 to −1.76 for O."]}, "run_times": {"this_property": ["r²SCAN DFPT Γ-point phonons, permittivity and Born charges with their ground state (25 atoms, 32 k-points, further k-points of its own for the field's response): 2.9 min on 4 vCPUs (AMD EPYC)."]}}